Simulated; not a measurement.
{"formula": "TiFeRuSi", "space_group": "F-43m", "property": "point defect", "of": {"defect": "B on Si's site"}, "method": {"name": "DD-RSH-CAM supercell at one k-point, with the atoms held where r²SCAN left them after a search in PBEsol, and corrected for its size", "program": "VASP 6.6.1, with our DFT code for the band gap and the permittivities, and pydefect 0.10.1 for the correction", "known_error": "Four deep acceptors' levels were 0.4 to 1.2 eV deeper than measured."}, "notes": ["Charges from +1 to −1 were calculated, in a supercell of 64 atoms whose images lie 10.1 Å apart. There, at one mean-value k-point, away from Γ, VASP relaxed seven defect structures with PBEsol, and then, with r²SCAN, the best at each charge that the defect held. A relaxation stops, often at its first step in the second functional, once it is predicted to gain under 4 meV more in the first or 8 meV in the second, and that gain is counted. One that runs out of steps may have up to 50 meV left. The size correction (after Kumagai and Oba) uses a static permittivity of 52.", "This method can miss carriers that trap themselves on low-spin Co in its oxides, so it may miss one on Fe and Ru here, and a shallow level may in truth be deep.", "Only the nearest neighbours are listed, so longer bonds may be left out.", "A shallow level's depth isn't the hybrid's own, since the model takes its mass and permittivity from the study in r²SCAN.", "The remaining notes are on the crystal's structure and ground state.", "r²SCAN puts the magnetic metals Cr, Fe and Co too low in energy beside many of their compounds, so one that has been made can seem unstable, most of all where that element is among its competing phases.", "In an intermetallic compound, boride, carbide or silicide of a transition metal, the gap in r²SCAN can be too wide as well as too narrow."], "caution": "Some of these results are doubtful; see the notes after them.", "values": {"host_band_gap_eV": 1.25, "stable_charges": [0, -1], "transition_levels": [{"charges": "0/-1", "above_valence_band_eV": 0.0, "below_conduction_band_eV": 1.25, "kind": "shallow acceptor"}]}, "structure": {"cell": {"a": 5.821}, "sites": [["Ti", "4a", 0, 0, 0], ["Fe", "4c", 0.25, 0.25, 0.25], ["Ru", "4d", 0.75, 0.75, 0.75], ["Si", "4b", 0.5, 0.5, 0.5]], "relaxed_in": "r²SCAN", "starting_structure": "a calculated one from the Open Quantum Materials Database"}, "ground_state": {"method": "r²SCAN", "program": "our DFT code", "energy_above_hull_meV_per_atom": 39, "magnetic_order": "none"}, "notes_on_the_results": {"notes": ["VASP then ran DD-RSH-CAM on two of the defect's structures and on the perfect cell, with the atoms held. Those are the states that were stable in r²SCAN or might become so, and the hybrid hasn't tested any other charge. The valence-band top is the perfect cell's highest level, moved by r²SCAN's step from its k-point to the true top, and the gap of 1.2 eV is DD-RSH-CAM's by our DFT code. DD-RSH-CAM's share of exact exchange falls from 100% at short range to 4% at long range, which is the inverse of the crystal's electronic permittivity, and is half way between at 0.3 Å. Where a band edge is made of d levels whose shell isn't full, DD-RSH-CAM's gap can be far too wide: by 1 to 3 eV in the monoxides from MnO to NiO (Liu et al., 2020, J. Phys.: Condens. Matter 32, 015502). In our tests it is 0.7 eV too wide in TiO₂, whose shell is empty, and in LiCoO₂, whose cobalt has no moment, it is 6.5 eV where HSE06 gives 4.2.", "As the Fermi level rises through the gap, the defect's charge goes from 0 to −1. (0/−1) is shallow: no deeper state of its hole was found, and a hydrogen-like model with a calculated band mass of 0.43 free-electron masses binds it by under 0.01 eV. No positive state was found to be stable in the gap.", "Counting from the valence-band top, the study from r²SCAN's energies, in HSE06's gap of 1.4 eV, has (0/−1) shallow, under 0.01 eV from the valence-band top by a hydrogen-like model.", "At a charge of −1, it has 4 Ru at 2.49 Å, 4 Fe at 2.50 Å and 6 Ti at 2.88 Å, where Si had 4 Fe at 2.52 Å, 4 Ru at 2.52 Å and 6 Ti at 2.91 Å.", "In DD-RSH-CAM some of the charge is in a band at a charge of 0, so that state is left out.", "These further numbers aren't settled. A state at a charge of 0 isn't counted, since some of the charge is in a band. If it is counted, then by DD-RSH-CAM's own states, at 0 and −1, (0/−1) lies 0.27 eV inside the valence band. The energy of so spread a hole depends on the cell. At its one k-point, the perfect crystal's highest filled level lies 0.47 eV below the valence-band top, and the hole gains up to 0.08 eV by exchange with itself."]}, "run_times": {"this_property": ["Our DFT code, r²SCAN DFPT permittivity and Born charges with their ground state (4 atoms, 9×9×9 k-mesh, further k-points of its own for the field's response): 26 s on 4 vCPUs (Intel Xeon).", "Our DFT code, RPA@r²SCAN dielectric matrix at one q-point with its ground state (4 atoms, 2×2×2 k-mesh, 443 empty bands, 150 eV screening cutoff): 5 s on 4 vCPUs (Intel Xeon).", "Our DFT code, DD-RSH-CAM single point (4 atoms, 7×7×7 k-mesh): 13 s on 16 vCPUs (AMD EPYC).", "Our DFT code, DD-RSH-CAM's screened stand-in single point with band energies (4 atoms, 7×7×7 k-mesh, bands at 2 k-points): 28 s on 16 vCPUs (AMD EPYC).", "Our DFT code, r²SCAN single point (4 atoms, 6×6×6 k-mesh): 5 s on 4 vCPUs (AMD EPYC).", "Our DFT code, HSE06 single point with band energies (4 atoms, 7×7×7 k-mesh, bands at 2 k-points): 20 s on 16 vCPUs (AMD EPYC).", "Our DFT code, r²SCAN single point with band energies (4 atoms, 7×7×7 k-mesh, bands at 4 k-points): 5 s on 4 vCPUs (AMD EPYC).", "Our DFT code, r²SCAN DFPT Γ-point phonons, permittivity and Born charges with their ground state (4 atoms, 9×9×9 k-mesh, further k-points of its own for the field's response): 31 s on 4 vCPUs (AMD EPYC).", "pydefect, finite-size charge corrections, 7 runs: 2 to 3 s each on 4 vCPUs (AMD EPYC), summing to 18 s.", "Its runs, timed or not, include those on the perfect crystal, and the semilocal search for the defect's structures."]}}